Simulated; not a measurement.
{"series": "Monolayers with Cu on the site of a cation beside a vacancy on the site of an anion", "what_changes": "the host", "about": "These values are gathered from the members' own records, and the series may have further members that aren't given here. A pair of members is compared in the methods that have both. The methods disagree on it if two put it in opposite orders, each by more than any stated margin, and it's otherwise too close to tell if one is within that margin. Signs are counted likewise. A percentage is null where the mean size is within the margin. Agreement between methods doesn't show that they're right.", "quantities": [{"quantity": "the neutral defect's formation energy, with every element from its own phase, in eV", "methods_and_checks": ["Plane-wave DFT, of single defects or pairs in free-standing monolayers, in cells of 72 to 252 sites at Γ, with no spin–orbit coupling. Each charge's lowest shape and spin was searched for, and charged cells are corrected to a lone defect. HSE06, r²SCAN+rVV10 and rev-vdW-DF2 are relaxed on their own lattices. The screened hybrid, whose exact exchange follows the sheet's screening, is a single point on HSE06's structure. X_Y is X on a site of Y, v a vacancy, ad an adatom and i an interstitial. The levels missed their lab check, by about 15% of the gap against 12 that were measured on substrates, and ordered those no better than chance. HSE06's type of doping was right in 24 of 26 cases. No formation energy was checked against a measurement."], "members": [{"member": "Cu_Mo–v_S in MoS₂", "HSE06": 7.34, "r²SCAN+rVV10": 7.03, "rev-vdW-DF2": 7.02}, {"member": "Cu_W–v_S in WS₂", "HSE06": 7.46, "r²SCAN+rVV10": 7.12, "rev-vdW-DF2": 7.09}, {"member": "Cu_W–v_Se in WSe₂", "HSE06": 6.23, "r²SCAN+rVV10": 5.92, "rev-vdW-DF2": 5.81}, {"member": "Cu_Mo–v_Se in MoSe₂", "HSE06": 6.32, "r²SCAN+rVV10": 6.08, "rev-vdW-DF2": 5.98}, {"member": "Cu_Mo–v_Te in MoTe₂", "HSE06": 4.29, "r²SCAN+rVV10": 4.09, "rev-vdW-DF2": 4.16}, {"member": "Cu_B–v_N in h-BN", "HSE06": 9.47, "r²SCAN+rVV10": 9.41, "rev-vdW-DF2": 9.04}, {"member": "Cu_In–v_Se in InSe", "note": "At the charge 0, r²SCAN+rVV10 has another shape or spin than HSE06, and rev-vdW-DF2 starts from that.", "HSE06": 3.68, "r²SCAN+rVV10": 3.92, "rev-vdW-DF2": 3.28}, {"member": "Cu_Pt–v_Se in PtSe₂", "note": "Its reservoir is a metal that HSE06 suits poorly.", "HSE06": 3.5, "r²SCAN+rVV10": 3.13, "rev-vdW-DF2": 2.83}, {"member": "Cu_Sn–v_S in SnS₂", "HSE06": 2.3, "r²SCAN+rVV10": 2.77, "rev-vdW-DF2": 2.45}, {"member": "Cu_Pd–v_Se in PdSe₂", "note": "Its reservoir is a metal that HSE06 suits poorly.", "HSE06": 3.0, "r²SCAN+rVV10": 2.55, "rev-vdW-DF2": 2.35}], "agreement": {"margin": 0.1, "all methods": {"on_each_member's_sign": {"agree": 10, "disagree": 0}, "on_each_pair's_order": {"agree": 42, "disagree": 1, "too_close_to_tell": 2}}, "r²SCAN+rVV10 against HSE06": {"on_each_member's_sign": {"agree": 10, "disagree": 0}, "on_each_pair's_order": {"agree": 42, "disagree": 1, "too_close_to_tell": 2}, "mean_difference": -0.157, "mean_absolute_difference_as_percent_of_the_mean_size": 5.6, "mean_absolute_difference_in_changes_between_members_as_percent_of_their_mean_size": 11.5}, "rev-vdW-DF2 against HSE06": {"on_each_member's_sign": {"agree": 10, "disagree": 0}, "on_each_pair's_order": {"agree": 42, "disagree": 0, "too_close_to_tell": 3}, "mean_difference": -0.358, "mean_absolute_difference_as_percent_of_the_mean_size": 7.2, "mean_absolute_difference_in_changes_between_members_as_percent_of_their_mean_size": 9.5}}}, {"quantity": "the (+1/0) level, in eV above the middle of each method's own gap", "methods_and_checks": ["Plane-wave DFT, of single defects or pairs in free-standing monolayers, in cells of 72 to 252 sites at Γ, with no spin–orbit coupling. Each charge's lowest shape and spin was searched for, and charged cells are corrected to a lone defect. HSE06, r²SCAN+rVV10 and rev-vdW-DF2 are relaxed on their own lattices. The screened hybrid, whose exact exchange follows the sheet's screening, is a single point on HSE06's structure. X_Y is X on a site of Y, v a vacancy, ad an adatom and i an interstitial. The levels missed their lab check, by about 15% of the gap against 12 that were measured on substrates, and ordered those no better than chance. HSE06's type of doping was right in 24 of 26 cases. No formation energy was checked against a measurement."], "members": [{"member": "Cu_Mo–v_S in MoS₂", "note": "HSE06's gap is 2.22 eV.", "HSE06": -0.76, "screened hybrid": -0.73, "r²SCAN+rVV10": -0.7, "rev-vdW-DF2": -0.64}, {"member": "Cu_W–v_S in WS₂", "note": "HSE06's gap is 2.36 eV.", "HSE06": -0.88, "screened hybrid": -0.84, "r²SCAN+rVV10": -0.8, "rev-vdW-DF2": -0.76}, {"member": "Cu_W–v_Se in WSe₂", "note": "HSE06's gap is 2.08 eV.", "HSE06": -0.82, "screened hybrid": -0.8, "r²SCAN+rVV10": -0.77, "rev-vdW-DF2": -0.72}, {"member": "Cu_Mo–v_Se in MoSe₂", "note": "HSE06's gap is 1.98 eV. At the charge +1, r²SCAN+rVV10 has another shape or spin than HSE06, and rev-vdW-DF2 starts from that.", "HSE06": -0.74, "screened hybrid": -0.74, "r²SCAN+rVV10": -0.69, "rev-vdW-DF2": -0.63}, {"member": "Cu_Mo–v_Te in MoTe₂", "note": "HSE06's gap is 1.57 eV.", "HSE06": -0.58, "screened hybrid": -0.51, "r²SCAN+rVV10": -0.51, "rev-vdW-DF2": -0.46}, {"member": "Cu_B–v_N in h-BN", "note": "HSE06's gap is 5.67 eV. At the charge +1 the carrier is lower when spread over the cell in r²SCAN+rVV10, where a higher state that holds it is counted.", "HSE06": -3.27, "screened hybrid": -3.22, "r²SCAN+rVV10": -3.19}, {"member": "Cu_In–v_Se in InSe", "note": "HSE06's gap is 2.27 eV. At the charge 0, r²SCAN+rVV10 has another shape or spin than HSE06, and rev-vdW-DF2 starts from that.", "HSE06": -0.46, "screened hybrid": -0.41, "r²SCAN+rVV10": -0.72, "rev-vdW-DF2": -0.49}, {"member": "Cu_Pt–v_Se in PtSe₂", "note": "HSE06's gap is 1.98 eV.", "HSE06": -0.63, "screened hybrid": -0.58, "r²SCAN+rVV10": -0.57, "rev-vdW-DF2": -0.5}, {"member": "Cu_Sn–v_S in SnS₂", "note": "HSE06's gap is 2.52 eV.", "HSE06": -0.47, "screened hybrid": -0.43, "r²SCAN+rVV10": -0.25, "rev-vdW-DF2": -0.08}, {"member": "Cu_Pd–v_Se in PdSe₂", "note": "HSE06's gap is 2.21 eV. At the charge +1, r²SCAN+rVV10 has another shape or spin than HSE06, and rev-vdW-DF2 starts from that.", "HSE06": -1.1, "screened hybrid": -1.07, "r²SCAN+rVV10": -0.95, "rev-vdW-DF2": -0.91}], "agreement": {"margin": 0.1, "all methods": {"on_each_member's_sign": {"agree": 9, "disagree": 0, "too_close_to_tell": 1}, "on_each_pair's_order": {"agree": 30, "disagree": 2, "too_close_to_tell": 13}}, "screened hybrid against HSE06": {"on_each_member's_sign": {"agree": 10, "disagree": 0}, "on_each_pair's_order": {"agree": 36, "disagree": 0, "too_close_to_tell": 9}, "mean_difference": 0.038, "mean_absolute_difference_as_percent_of_the_mean_size": 3.9, "mean_absolute_difference_in_changes_between_members_as_percent_of_their_mean_size": 3.1}, "r²SCAN+rVV10 against HSE06": {"on_each_member's_sign": {"agree": 10, "disagree": 0}, "on_each_pair's_order": {"agree": 32, "disagree": 2, "too_close_to_tell": 11}, "mean_difference": 0.056, "mean_absolute_difference_as_percent_of_the_mean_size": 11.1, "mean_absolute_difference_in_changes_between_members_as_percent_of_their_mean_size": 16.5}, "rev-vdW-DF2 against HSE06": {"on_each_member's_sign": {"agree": 8, "disagree": 0, "too_close_to_tell": 1}, "on_each_pair's_order": {"agree": 28, "disagree": 0, "too_close_to_tell": 8}, "mean_difference": 0.139, "mean_absolute_difference_as_percent_of_the_mean_size": 20.3, "mean_absolute_difference_in_changes_between_members_as_percent_of_their_mean_size": 45.2}}}, {"quantity": "the (0/-1) level, in eV above the middle of each method's own gap", "methods_and_checks": ["Plane-wave DFT, of single defects or pairs in free-standing monolayers, in cells of 72 to 252 sites at Γ, with no spin–orbit coupling. Each charge's lowest shape and spin was searched for, and charged cells are corrected to a lone defect. HSE06, r²SCAN+rVV10 and rev-vdW-DF2 are relaxed on their own lattices. The screened hybrid, whose exact exchange follows the sheet's screening, is a single point on HSE06's structure. X_Y is X on a site of Y, v a vacancy, ad an adatom and i an interstitial. The levels missed their lab check, by about 15% of the gap against 12 that were measured on substrates, and ordered those no better than chance. HSE06's type of doping was right in 24 of 26 cases. No formation energy was checked against a measurement."], "members": [{"member": "Cu_Mo–v_S in MoS₂", "note": "HSE06's gap is 2.22 eV.", "HSE06": 0.25, "screened hybrid": 0.29, "r²SCAN+rVV10": 0.26, "rev-vdW-DF2": 0.23}, {"member": "Cu_W–v_S in WS₂", "note": "HSE06's gap is 2.36 eV.", "HSE06": 0.22, "screened hybrid": 0.25, "r²SCAN+rVV10": 0.24, "rev-vdW-DF2": 0.2}, {"member": "Cu_W–v_Se in WSe₂", "note": "HSE06's gap is 2.08 eV.", "HSE06": 0.19, "screened hybrid": 0.21, "r²SCAN+rVV10": 0.2, "rev-vdW-DF2": 0.15}, {"member": "Cu_Mo–v_Se in MoSe₂", "note": "HSE06's gap is 1.98 eV.", "HSE06": 0.16, "screened hybrid": 0.22, "r²SCAN+rVV10": 0.22, "rev-vdW-DF2": 0.16}, {"member": "Cu_Mo–v_Te in MoTe₂", "note": "HSE06's gap is 1.57 eV. At the charge -1, r²SCAN+rVV10 has another shape or spin than HSE06, and rev-vdW-DF2 starts from that.", "HSE06": 0.07, "screened hybrid": 0.14, "r²SCAN+rVV10": 0.16, "rev-vdW-DF2": 0.1}, {"member": "Cu_B–v_N in h-BN", "note": "HSE06's gap is 5.67 eV.", "HSE06": -0.3, "screened hybrid": -0.17, "r²SCAN+rVV10": -0.58, "rev-vdW-DF2": -0.39}, {"member": "Cu_In–v_Se in InSe", "note": "HSE06's gap is 2.27 eV. At the charge 0, r²SCAN+rVV10 has another shape or spin than HSE06, and rev-vdW-DF2 starts from that.", "HSE06": 0.47, "screened hybrid": 0.35, "r²SCAN+rVV10": 0.34, "rev-vdW-DF2": 0.44}, {"member": "Cu_Pt–v_Se in PtSe₂", "note": "HSE06's gap is 1.98 eV.", "HSE06": 0.17, "screened hybrid": 0.24, "r²SCAN+rVV10": 0.3, "rev-vdW-DF2": 0.37}, {"member": "Cu_Sn–v_S in SnS₂", "note": "HSE06's gap is 2.52 eV.", "HSE06": 1.09, "screened hybrid": 1.15, "r²SCAN+rVV10": 1.11, "rev-vdW-DF2": 0.98}, {"member": "Cu_Pd–v_Se in PdSe₂", "note": "HSE06's gap is 2.21 eV.", "HSE06": 0.1, "screened hybrid": 0.14, "r²SCAN+rVV10": 0.13, "rev-vdW-DF2": 0.13}], "agreement": {"margin": 0.1, "all methods": {"on_each_member's_sign": {"agree": 8, "disagree": 0, "too_close_to_tell": 2}, "on_each_pair's_order": {"agree": 21, "disagree": 0, "too_close_to_tell": 24}}, "screened hybrid against HSE06": {"on_each_member's_sign": {"agree": 8, "disagree": 0, "too_close_to_tell": 2}, "on_each_pair's_order": {"agree": 26, "disagree": 0, "too_close_to_tell": 19}, "mean_difference": 0.04, "mean_absolute_difference_as_percent_of_the_mean_size": 21.2, "mean_absolute_difference_in_changes_between_members_as_percent_of_their_mean_size": 17.7}, "r²SCAN+rVV10 against HSE06": {"on_each_member's_sign": {"agree": 8, "disagree": 0, "too_close_to_tell": 2}, "on_each_pair's_order": {"agree": 23, "disagree": 0, "too_close_to_tell": 22}, "mean_difference": -0.004, "mean_absolute_difference_as_percent_of_the_mean_size": 25.8, "mean_absolute_difference_in_changes_between_members_as_percent_of_their_mean_size": 34.1}, "rev-vdW-DF2 against HSE06": {"on_each_member's_sign": {"agree": 8, "disagree": 0, "too_close_to_tell": 2}, "on_each_pair's_order": {"agree": 24, "disagree": 0, "too_close_to_tell": 21}, "mean_difference": -0.005, "mean_absolute_difference_as_percent_of_the_mean_size": 18.9, "mean_absolute_difference_in_changes_between_members_as_percent_of_their_mean_size": 25.0}}}]}